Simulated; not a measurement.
{"formula": "NdBe13", "space_group": "Fm-3c", "property": "Bader charges", "method": {"name": "r²SCAN, with Bader's analysis of the density", "program": "our DFT code", "known_error": "In our tests on ten compounds of lanthanides with 4f in the core, our DFT code's charge on the lanthanide was 0.03 to 0.08 e higher than VASP's, and no other element's differed by more."}, "notes": ["Sites are numbered by element in the order of the structure's list, and are given only where an element's atoms differ by 0.05 e or more.", "A Bader charge is not an oxidation state: in a salt it's usually smaller, and in an alloy it also counts how the atoms share the space.", "Our own script averages the atoms' charges, and gives any maximum of the density on a bond between two like atoms of a non-metal or metalloid to those atoms.", "Electrons between the atoms, as in an electride, count as an atom's unless the density has a maximum there.", "The remaining notes are on the crystal's structure and ground state.", "Nd is calculated as trivalent, with its 4f electrons held in the core, so their moment and levels are left out. Its PAW file is pslibrary's, regenerated with an added f projector that was set by agreement with VASP."], "values": {"mean_charges_e": {"Nd": 1.39, "Be": -0.11}, "charges_of_unlike_sites_e": {"Be1": -8.01, "Be2": 0.55}, "mean_basin_volumes_Å3": {"Nd": 18.3, "Be": 9.1}}, "structure": {"cell": {"a": 10.312}, "sites": [["Nd", "8a", 0.25, 0.25, 0.25], ["Be", "8b", 0, 0, 0], ["Be", "96i", 0, 0.1125, 0.1757]], "relaxed_in": "r²SCAN", "starting_structure": "a calculated one from the Materials Project"}, "ground_state": {"method": "r²SCAN", "program": "our DFT code", "energy_above_hull_meV_per_atom": 0, "magnetic_order_without_4f_moments": "none"}, "run_times": {"this_property": ["Our DFT code, r²SCAN single point with Bader charges (28 atoms, 7×7×7 k-mesh): 7.3 min on 4 vCPUs (AMD EPYC)."]}}